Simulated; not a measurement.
{"title": "Diffusion of Pd through ScAl, by Sc vacancies", "series": ["Guests in ScAl, on the Sc site", "Pd in intermetallic compounds, on a host atom's site"], "method": "Plane-wave PAW DFT in our DFT code, in a neutral periodic cell of the ideal crystal, of fixed size, at 0 K, with no zero-point energy or spin–orbit coupling. The learned potential PET-OMat-S 1.0 proposed starting structures, and gives none of the values. r²SCAN relaxed them with quicker settings: a 2×2×2 k-mesh, a smearing of 0.2 eV, coarser grids, larger cores for a host's late metals, and plane waves that fade out around 390 eV. r²SCAN's energies are single points at those structures, on a 5×5×5 mesh (interpolated from a coarser one) with that cutoff at 390 eV and a search for lower electronic and magnetic states, and are extrapolated from a smearing of 0.1 eV to none. PBEsol, RPBE and optB86b-vdW gave single points on the coarse mesh, with spin only where r²SCAN has moments and with those structures stretched to each one's own lattice, and take r²SCAN's correction for the mesh.", "search": "The potential found 10 forms and tried 61 paths between them. r²SCAN then made 14 relaxations, screened the saddles that could matter by single points, and made 13 climbing-image elastic bands, from bent starts. No saddle's vibrations were calculated. The search allows one vacancy, within 6.1 Å of the guest, and at most one host atom on a wrong site, so it leaves out clusters of vacancies. This is diffusion through the perfect lattice, while in a real film grain boundaries are often much faster.", "definitions": "The migration barrier is the highest saddle of the lowest path found on which the guest can travel without end, over the defect's lowest form. The pair has to travel as a whole, so the vacancy must also get round the guest, or leave it and come back. A binding energy is positive where the two attract. The activation energies are the highest saddle over the lone guest on its site, with and without the cost of making the vacancy, and hold at low temperature while few guests are paired. But where a vacancy costs less than the binding energy, most guests on these sites are paired in equilibrium, so the one with equilibrium vacancies counts from the pair, and equals the migration barrier. Clusters aren't allowed for. A guest that prefers another sort of site has to pay that difference too. A removed host atom goes to a reservoir at either of two limits. Each is where the host meets that pure element (hexagonal close-packed Sc; face-centred cubic Al) or, if that comes first, where the other element's vacancies cost nothing. Each method has its own limits, which are named as in r²SCAN. These are outer bounds, which ignore antisites, the host's other compounds and any that the guest would form. A relaxation volume is by how much the defect would swell a free crystal, and directions are on the conventional cell's three axes.", "known_errors": "Against measurements, the main method's activation energies with equilibrium vacancies, taken at a pure element's chemical potential or midway between the two and not at these records' narrower limits, were 51% off on average (2.25 eV, and at worst 101% too high, for Mo in MoSi₂) for 10 cases in TiC, ZrC, NbC, NiAl, MoSi₂, TiSi₂, CoSi₂ and TiN, and 9 were too high. That misses our mark for the values. The other functionals erred alike. The cell's size and the search's limits explain a part. The rest, which wasn't tested, is probably that real samples are off stoichiometry, and diffuse by clusters of defects or along boundaries. So diffusion in a real film may be many decades faster. The barrier wasn't checked apart from the other terms. In tests, a final mesh 1.6 times as dense moved 9 barriers by 0.01 eV on average (0.4% of their size, and 0.03 eV at most), and 21 vacancies' formation energies by 0.03 eV on average (1.4% of their size, and 0.13 eV at most). Cells of twice the size moved 14 barriers by 0.09 eV on average (3.0% of their size, and 0.39 eV at most), and 12 vacancies' formation energies by 0.07 eV on average (2.3% of their size, and 0.29 eV at most). VASP in our DFT code's place moved 7 barriers by 0.01 eV on average (0.3% of their size, and 0.02 eV at most), and 4 vacancies' formation energies by 0.01 eV on average (0.3% of their size, and 0.02 eV at most). The search can miss a lower path or form. Of 53 routes that a test searched again, twice as hard and with other potentials, 4 ended with a saddle or a resting form over 0.1 eV lower, and 2 with one that much higher, by up to 23% of the barrier. Binding energies are less sure in proportion. The denser mesh moved 7 of them by 0.03 eV on average (9% of their size, and 0.06 eV at most), and the larger cells moved 10 by 0.04 eV (10%, and 0.14 eV at most).", "doubts": ["Some of these results are doubtful; see the notes after them."], "host": {"name": "ScAl", "structure": "CsCl type", "space_group": "Pm-3m (221)", "r²SCAN lattice constants, Å": [3.371, 3.371, 3.371], "r²SCAN bulk modulus, GPa": 81, "supercell": "108 sites, at least 14.3 Å from their images", "formation energy, eV per atom": {"r²SCAN": -0.49, "PBEsol": -0.47, "RPBE": -0.43, "optB86b-vdW": -0.48}, "r²SCAN mean Bader charges, e": {"Sc": 1.28, "Al": -1.28}, "r²SCAN chemical potentials, in eV from the pure elements'": {"Sc-rich": {"Sc": 0.0, "Al": -0.98}, "Al-rich": {"Sc": -0.98, "Al": 0.0}}}, "values": {"migration barrier, eV": {"r²SCAN": 1.62, "PBEsol": 1.6, "RPBE": 1.43, "optB86b-vdW": 1.52}, "vacancy's formation energy, eV": {"against pure Sc": {"r²SCAN": 1.25, "PBEsol": 1.28, "RPBE": 1.04, "optB86b-vdW": 1.15}, "Sc-rich": {"r²SCAN": 1.25, "PBEsol": 1.28, "RPBE": 1.04, "optB86b-vdW": 1.15}, "Al-rich": {"r²SCAN": 0.26, "PBEsol": 0.35, "RPBE": 0.17, "optB86b-vdW": 0.2}}, "activation energy with equilibrium vacancies, eV": {"Sc-rich": {"r²SCAN": 2.77, "PBEsol": 2.81, "RPBE": 2.38, "optB86b-vdW": 2.6}, "Al-rich": {"r²SCAN": 1.79, "PBEsol": 1.88, "RPBE": 1.52, "optB86b-vdW": 1.65}}, "binding energy of the lowest pair, eV": {"r²SCAN": 0.09, "PBEsol": 0.07, "RPBE": 0.08, "optB86b-vdW": 0.07}, "activation energy at a fixed concentration of vacancies, eV": {"r²SCAN": 1.52, "PBEsol": 1.53, "RPBE": 1.35, "optB86b-vdW": 1.45}, "r²SCAN binding energy of a pair 5.84 Å apart, partly with the quicker settings, eV": -0.31, "the path's highest hop that moves the guest": {"in which": "an atom of Al moves 2.46 Å and the guest moves 2.3 Å", "its top over the lowest pair, eV": {"r²SCAN": 1.55, "PBEsol": 1.54, "RPBE": 1.34, "optB86b-vdW": 1.52}}, "directions": "That barrier is for travel in all three dimensions.", "agreement": "r²SCAN, PBEsol, RPBE and optB86b-vdW put the migration barrier from 1.43 to 1.62 eV, a spread of 12% of r²SCAN's value."}, "rates": {"about": "Each is log₁₀ of a rate in s⁻¹, as ν exp(−E/kT) with that functional's energy. ν is 2.7 THz, the frequency in a sine-shaped well of the limiting hop's r²SCAN height, length and mass. That leaves out the entropy and the number of equivalent hops, which can add two or more decades, and an error of 0.1 eV is 0.75 decades at 400 °C.", "one pair's passages over the highest saddle": {"100 °C": {"r²SCAN": -9.4, "PBEsol": -9.2, "RPBE": -6.9, "optB86b-vdW": -8.2}, "400 °C": {"r²SCAN": 0.3, "PBEsol": 0.4, "RPBE": 1.7, "optB86b-vdW": 1.0}, "800 °C": {"r²SCAN": 4.8, "PBEsol": 4.9, "RPBE": 5.7, "optB86b-vdW": 5.3}}}, "the lowest form, in r²SCAN": {"form": "The guest is on a site of Sc, 0.12 Å from its centre. Empty site: Sc (3.3 Å from the guest).", "guest's nearest atoms' distances, Å": {"Al": [2.65, 2.65, 2.65, 2.65, 2.68, 2.68, 2.68, 2.68], "Sc": [3.34, 3.34, 3.34, 3.34]}, "guest's Bader charge, e": -2.2, "guest's Bader volume, Å³": 26.2, "guest's moment, μB": 0.0, "relaxation volume, Å³": -18.1, "atoms around the guest (x y z from it, Å)": "Al 1.44 -1.44 1.69; Al -1.44 -1.44 1.69; Al 1.44 1.44 1.69; Al -1.44 1.44 1.69; Al -1.50 -1.50 -1.63; Al 1.50 -1.50 -1.63; Al 1.50 1.50 -1.63; Al -1.50 1.50 -1.63; Sc 0.00 -3.34 -0.01; Sc -3.34 0.00 -0.01; Sc 3.34 0.00 -0.01; Sc 0.00 3.34 -0.01"}, "the highest saddle, in r²SCAN": {"on a hop in which": "an atom of Sc moves 3.61 Å", "that atom's nearest atoms' distances, Å": {"Pd": [2.6], "Al": [2.73, 2.76, 2.84, 3.23]}, "guest's nearest atoms' distances, Å": {"Sc": [2.6, 2.62, 2.67, 2.9, 3.01, 3.02], "Al": [2.74, 2.9, 3.01, 3.03, 3.16]}, "guest's Bader charge, e": -2.06, "guest's Bader volume, Å³": 26.8, "guest's moment, μB": 0.0, "relaxation volume, Å³": -9.7, "atoms around the guest (x y z from it, Å)": "Sc 0.11 1.76 -1.90; Sc 1.83 -1.37 1.28; Sc -1.92 -1.35 1.27; Al 1.47 1.93 1.27; Sc -1.58 2.02 1.36; Al 0.00 0.16 2.90; Sc 1.53 -1.45 -2.14; Al 2.87 0.60 -0.69; Sc -1.62 -1.43 -2.11; Al -0.05 -3.02 -0.25; Al -3.01 0.64 -0.72"}, "path": {"about": "Energies here are r²SCAN's with the quicker settings, over form A, which is the lowest with the final ones. These hops can be repeated without end, and each round advances the guest by 2.38 Å along [1 0 1] on average.", "forms": {"A": {"energy, eV": 0.0, "form": "The guest is on a site of Sc, 0.12 Å from its centre. Empty site: Sc (3.3 Å from the guest)."}, "B": {"energy, eV": 0.72, "form": "The guest is on a site of Al, 0.55 Å from its centre. Empty or shared site: Sc (2.4 Å from the guest). An atom of Al (2.6 Å from the guest) stands on a site of Sc."}, "C": {"energy, eV": 1.03, "form": "The guest is on a site of Al, 0.5 Å from its centre. Empty or shared site: Sc (2.4 Å from the guest). An atom of Al (2.7 Å from the guest) stands on a site of Sc."}}, "hops": [{"from": "A", "to": "B", "in which": "an atom of Al moves 2.46 Å and the guest moves 2.3 Å", "top, eV": 1.5}, {"from": "B", "to": "C", "in which": "an atom of Sc moves 3.61 Å", "top, eV": 1.57}, {"from": "C", "to": "B", "in which": "an atom of Sc moves 3.61 Å", "top, eV": 1.57}, {"from": "B", "to": "A", "in which": "an atom of Al moves 2.46 Å and the guest moves 2.3 Å", "top, eV": 1.5}, {"from": "A", "to": "A", "in which": "the guest moves 3.14 Å", "top, eV": 1.39}]}, "notes_on_the_results": {"doubts": ["With the highest saddle the whole cell distorts (its far half by 0.16 Å), so that energy may depend much on the cell's size.", "In r²SCAN the guest and a vacancy on the Sc sites still repel by 0.31 eV when 5.84 Å apart. If that comes from the cell's size, that site's solution, binding and activation energies are off by up to as much.", "A host atom's hop limits the path, and atoms can take wrong sites well under its top. Cycles with two host atoms on wrong sites weren't tried, so the barrier is an upper bound."]}, "run_times": ["r²SCAN relaxation of the perfect supercell, in our DFT code (108 atoms): 83 s on 16 vCPUs (AMD EPYC).", "r²SCAN single points at the full cutoff, on the fine mesh with a search for lower electronic states, and on the coarse mesh, in our DFT code, 7 runs (107 to 108 atoms): 26 to 40 s each on one H100.", "single points in PBEsol, RPBE, optB86b-vdW, in our DFT code, 4 runs (107 to 108 atoms): 11 to 27 s each on one H100.", "relaxations of a reference crystal or molecule in each functional, in our DFT code, 8 runs (1 to 2 atoms): 5 to 22 s each on 8 vCPUs (AMD EPYC, Intel Xeon).", "a search for forms and paths with the learned potential PET-OMat-S 1.0, which only proposes structures (107 atoms): 583 s on 8 vCPUs (Intel Xeon).", "a stretch of the search for the lowest path, which is many r²SCAN relaxations and elastic bands, in our DFT code (107 atoms): 343 s on one H100.", "a search for single sites' forms with the learned potential PET-OMat-S 1.0, which only proposes structures, 2 runs (107 to 108 atoms): 49 to 115 s each on 4 vCPUs (AMD EPYC, Intel Xeon).", "r²SCAN relaxations of one site, in our DFT code, 2 runs (107 to 108 atoms): 93 to 159 s each on 8 vCPUs (AMD EPYC, AMD EPYC 9755)."]}